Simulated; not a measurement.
{"formula": "C11H12N2O2", "space_group": "P-1", "property": "spin–orbit splittings at the band edges", "method": {"name": "r²SCAN with spin–orbit coupling", "program": "dft", "known_error": "In our tests on 11 semiconductors with no atom heavier than tellurium, r²SCAN's split-off energies were typically 5% under the measured ones (in Carrier and Wei, arXiv:cond-mat/0403409), while its gaps are usually too narrow, and its spin splittings have had only one test against measurement (Sakano et al., arXiv:1205.3005)."}, "notes": ["The bands, and so the gap, were made self-consistent with spin–orbit coupling, with no atom moved.", "The crystal has an inversion, which with time reversal keeps every level twofold, so no band's spins are split.", "Coordinates of k are in the reciprocal axes of the conventional cell.", "The remaining notes are on the crystal's structure and ground state.", "In a crystal of molecules, the gap in r²SCAN+rVV10 was typically 35 to 45% narrower than by G₀W₀ in our tests."], "values": {"r²SCAN_gap_without_the_coupling_eV": 3.58, "r²SCAN_gap_with_the_coupling_eV": 3.58, "valence_top_at": "near k = (0.46, 0.54, 0.54)", "conduction_bottom_at": "near k = (0.5, 0, 0.17)", "valence_spin_splitting_meV": 0, "valence_spin_splitting_coefficient_α_eV_Å": 0, "conduction_spin_splitting_meV": 0, "conduction_spin_splitting_coefficient_α_eV_Å": 0}, "structure": {"cell": {"a": 5.756, "b": 7.845, "c": 10.973, "alpha": 71.1, "beta": 86.78, "gamma": 82.37}, "sites": [["C", "2i", 0.0166, 0.0521, 0.1593], ["C", "2i", 0.0167, 0.4698, 0.8054], ["C", "2i", 0.0779, 0.839, 0.4141], ["C", "2i", 0.0985, 0.1912, 0.6564], ["C", "2i", 0.1282, 0.0836, 0.7859], ["C", "2i", 0.1935, 0.077, 0.2301], ["C", "2i", 0.2256, 0.9697, 0.3582], ["C", "2i", 0.2533, 0.3298, 0.587], ["C", "2i", 0.2803, 0.4315, 0.7816], ["C", "2i", 0.3822, 0.248, 0.874], ["C", "2i", 0.4003, 0.5831, 0.7993], ["H", "2i", 0.0124, 0.8632, 0.9399], ["H", "2i", -0.011, 0.498, 0.8967], ["H", "2i", 0.0529, 0.41, 0.272], ["H", "2i", 0.0828, 0.6403, 0.1909], ["H", "2i", 0.0957, 0.7562, 0.5142], ["H", "2i", 0.3068, 0.1803, 0.1847], ["H", "2i", 0.3625, 0.99, 0.4141], ["H", "2i", 0.3234, 0.7128, 0.7334], ["H", "2i", 0.3622, -0.0214, 0.9355], ["H", "2i", 0.3767, 0.5866, 0.8977], ["H", "2i", 0.4133, 0.4351, 0.2221], ["H", "2i", 0.4647, 0.5077, 0.6024], ["O", "2i", 0.3042, 0.3528, 0.4716], ["O", "2i", 0.4691, 0.7647, 0.0456], ["N", "2i", 0.3021, 0.0981, 0.8653], ["N", "2i", 0.338, 0.4282, 0.6505]], "relaxed_in": "r²SCAN+rVV10", "starting_structure": "a measured one from the Crystallography Open Database"}, "ground_state": {"method": "r²SCAN+rVV10", "program": "dft", "energy_above_hull_meV_per_atom": 145, "magnetic_order": "none"}, "notes_on_the_results": {"notes": ["Without the coupling, neither edge is a threefold level that lies clear of the other bands, so no split-off energy is given.", "The remaining notes are on the crystal's structure and ground state.", "Its volume ends 7% smaller than in the measured structure from which it began. The calculation leaves out thermal and zero-point expansion."]}, "run_times": {"this_property": ["r²SCAN single point, 2 runs (54 atoms): 7 s (24 k-points) and 50 s (96 k-points) on 16 vCPUs (Intel Xeon).", "r²SCAN single point with band energies, 2 runs (54 atoms, 24 k-points): 23 s (bands at 59 k-points) and 25 s (bands at 110 k-points) on 16 vCPUs (Intel Xeon).", "r²SCAN+SOC single point with band energies (54 atoms, 24 k-points, with a search for the band edges over many further k-points): 24 s on 16 vCPUs (Intel Xeon).", "Together these used 34 vCPU-minutes."]}}